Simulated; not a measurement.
{"formula": "KUS2", "space_group": "R-3m", "property": "Bader charges", "method": {"name": "r²SCAN+rVV10, with Bader's analysis of the density", "program": "our DFT code", "known_error": "In our tests on over 100 crystals, our DFT code's and VASP's mean charges of an element differed by 0.01 e in the median, and by about 0.3 e at most, in perchlorates, where our DFT code's match a calculation with all the electrons."}, "notes": ["A Bader charge is not an oxidation state: in a salt it's usually smaller, and in an alloy it also counts how the atoms share the space.", "Our own script averages the atoms' charges, and gives any maximum of the density on a bond between two like atoms of a non-metal or metalloid to those atoms.", "Electrons between the atoms, as in an electride, count as an atom's unless the density has a maximum there.", "The values leave out spin–orbit coupling.", "The remaining notes are on the crystal's structure and ground state.", "A partly filled 5f shell has several states in r²SCAN, and a calculation can end in one that is up to 0.1 eV per atom above the lowest, with another gap and another ranking of the magnetic orders.", "The ground state's moments on uranium are the spins alone, without the orbital moments that spin–orbit coupling brings. The real moments on uranium, and their order, may be quite different, or they may vanish.", "r²SCAN puts the filled 5f levels of uranium too high and the empty ones too low, which can close a gap, and then makes its magnetic order unreliable.", "r²SCAN+rVV10 can give a metal moments that are too large, or that the real one lacks, and can choose the wrong order."], "caution": "The crystal's structure or ground state is in some doubt; see the notes after the results.", "structure": {"cell": {"a": 4.075, "c": 22.121}, "sites": [["K", "3a", 0, 0, 0], ["U", "3b", 0, 0, 0.5], ["S", "6c", 0, 0, 0.2371]], "relaxed_in": "r²SCAN+rVV10", "starting_structure": "a calculated one from the Alexandria database"}, "values": {"mean_charges_e": {"K": 0.8, "U": 1.9, "S": -1.35}, "mean_basin_volumes_Å3": {"K": 20.7, "U": 21.5, "S": 31.9}}, "ground_state": {"method": "r²SCAN+rVV10", "program": "our DFT code", "energy_above_hull_meV_per_atom": 0, "magnetic_order": "ferromagnetic", "kind_of_order_is_decided_in_this_method": false}, "notes_on_the_results": {"notes": ["The remaining notes are on the crystal's structure and ground state.", "The magnetic order is undecided, since the lowest states are too close to rank with confidence.", "The ground state's bands, in r²SCAN+rVV10, touch or overlap only slightly, and that functional can close a real gap."]}, "run_times": {"this_property": ["Our DFT code, r²SCAN+rVV10 single point with Bader charges (4 atoms, 2,048 k-points, spin-polarised): 37 s on 16 vCPUs (Intel Xeon)."]}}